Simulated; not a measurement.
{"formula": "NaCuBr4", "space_group": "P2_1/c", "property": "refractive index and optical absorption", "method": {"name": "r²SCAN+rVV10 by independent particles, moved to HSE06's gap, without excitons, local fields, phonons or spin–orbit coupling", "program": "dft", "known_error": "In our tests on 54 crystals with direct gaps over 1.2 eV, it missed the refractive index measured below the gap by 3% on average, while Abbe numbers were about a quarter too high, and absorption near the edge was often only half the measured."}, "notes": ["The onsets share the error of HSE06's gap. In our tests on 80 compounds of Cu or Ag, HSE06 missed the measured gap by 0.35 eV on average, and was usually too narrow.", "Coordinates of k are in the reciprocal axes of the conventional cell."], "caution": "Some of these results are doubtful; see the notes after them.", "values": {"refractive_index_at_long_wavelengths": 2.7, "electronic_permittivity": 7.3, "refractive_index_at_589_nm": 2.4, "refractive_index_at_589_nm_by_polarisation": {"at 30° from a": 2.07, "along b": 2.11, "at 59° from c": 2.93}, "birefringence_at_long_wavelengths": 0.743, "birefringence_at_589_nm": 0.859, "abbe_number": null, "onset_of_direct_absorption_at_1_per_μm_eV": 1.16, "onset_above_band_gap_eV": 0.22, "onset_of_direct_absorption_at_10_per_μm_eV": 1.56, "direct_absorption_at_589_nm_per_μm": 37, "efficiency_of_an_ideal_solar_cell_0.5_μm_thick_by_direct_absorption_percent": 25.6}, "structure": {"cell": {"a": 6.859, "b": 4.154, "c": 12.874, "beta": 119.04}, "sites": [["Na", "2a", 0, 0, 0], ["Cu", "2d", 0.5, 0, 0.5], ["Br", "4e", 0.2153, 0.1745, 0.858], ["Br", "4e", 0.3298, 0.0077, 0.6184]], "relaxed_in": "r²SCAN+rVV10", "starting_structure": "a calculated one from the Alexandria database"}, "ground_state": {"method": "r²SCAN+rVV10", "program": "dft", "energy_above_hull_meV_per_atom": 64, "magnetic_order": "none"}, "notes_on_the_results": {"notes": ["Every transition is moved up by 0.67 eV, which makes the least direct gap 0.99 eV, as in HSE06. The band gap in HSE06 is 0.94 eV, and without phonons nothing is absorbed between the two.", "The transition across r²SCAN+rVV10's least direct gap, at the zone-boundary point k = (0.5, 0, 0), is forbidden or nearly so: its Kane energy 2|p|²/m is under 0.01 eV. The first transition at that point whose mean Kane energy is 1 eV or more lies 2.56 eV higher.", "Some polarisation reaches 1 per μm at 1.09 eV, and at 1.28 eV all of them do, a spread of 0.19 eV. The first polarisation lies perpendicular to the ab plane and the last at 6° from a, 85° apart.", "Up to 8 eV, the mean ε₂, smoothed by 0.1 eV, has peaks of 13 at 1.8 eV and 4.9 at 4.1 eV.", "Light of 589 nm lies above the direct gap, so the index there is the real part of a complex one, which we haven't tested and which can change fast with the wavelength. The mean index doesn't rise from 656 nm to 486, where it is 3.21 and 1.04, so it has no Abbe number.", "Sunlight (AM1.5G) offers 51.3 mA/cm² above the band gap of 0.94 eV, of which a film 500 nm thick on a mirror, with no reflection at its front, absorbs 42.7. With only the radiative loss of a perfect absorber with that gap, a film's efficiency would be 25.6%. That is as uncertain as the absorption near the edge.", "The shift exceeds the gap that it corrects, so the strength of the absorption near the edge is uncertain. Local fields would lower the index and the absorption most for light polarised perpendicular to its layers. In our tests on four layered semiconductors, that index less the one within the layers was 0.2 to 0.6 too high, so a large birefringence may be half the real one, and a small one many times too small or of the wrong sign.", "The remaining notes are on the crystal's structure and ground state.", "In r²SCAN+rVV10, a gap as narrow as this crystal's is often half the real one, or less."]}, "run_times": {"this_property": ["HSE06 single point with band energies (12 atoms, 70 k-points, bands at 7 k-points): 55 s on 16 vCPUs (Intel Xeon).", "HSE06 single point (12 atoms, 70 k-points): 33 s on 16 vCPUs (Intel Xeon).", "r²SCAN+rVV10 single point with independent-particle optics (12 atoms, 100 k-points, 50-point k-mesh for the optics, 114 bands, k·p interpolation between the k-points): 25 s on 16 vCPUs (Intel Xeon).", "r²SCAN+rVV10 single point with independent-particle optics (12 atoms, 100 k-points, 1 k-point for the optics, 16 empty bands): 24 s on 16 vCPUs (Intel Xeon).", "Together these used 37 vCPU-minutes."]}}